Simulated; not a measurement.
{"material": "amorphous SiO₂/largely crystalline HfO₂ with an oxide layer of 50% Sc and 50% Y", "family": "dipole layers between amorphous silica and largely crystalline hafnia", "design": {"dopant": "Y", "codopant": "Sc", "share": 50}, "added_cations_1e14_per_cm2": {"Sc": 3.63, "Y": 3.63}, "method": "Learned potentials made this structure. NEP89 quenched the two films, and PET-MAD relaxed them, and then, with every mass set to 25 u, melted the middle of the stack at 5000 K, held it at 3200 K for 4.5 ps, cooled it to 1400 K in 9 ps and then to 100 K, and relaxed it. r²SCAN at 500 eV (PAW, Γ point, dipole correction) then relaxed it for up to 12 steps, towards 0.12 eV/Å. Atoms tagged 0 stayed where the potentials put them, and those tagged 2 moved as one body. The undoped stacks' and crystalline oxides' values were calculated beforehand in the DFT code, with the same PAW files. A threshold shift is the vacuum step of a blank, which is the same stack with a layer of HfO₂, less this stack's.", "check_against_measurements": "This method missed its check: for six elements, differences between mean shifts were 0.32 V off, where 0.25 was allowed and predicting no change gives 0.44. That supports a large change's direction, and not its size. The other quantities are unchecked. Measured with Sc alone, in other stacks: −0.05 V for a whole film of its oxide, with fixed charge taken out (Adachi et al., ECS Transactions 11(4), 157, 2007). Measured with Y alone, in other stacks: −0.14 V for 0.1 nm of its oxide, and −0.22 V for 0.7 nm (Zheng et al., IEEE Transactions on Electron Devices, 2022).", "limits": "There is no silicon channel, gate metal or fixed charge, and the layer was put at the interface by hand. The potentials have no explicit long-range electrostatics. PET-MAD's energies favour large dipoles more than r²SCAN's do, so it probably exaggerates differences between layers. The slab's free faces can set its gap. The melt's height is fixed by an assumed volume for each oxide, which the added thickness mostly repeats.", "note": "This is one small glass. Its step scatters from glass to glass by 0.6 to 1.2 V, depending on the layer, so only the mean of many is a prediction. A state's shares are as the DFT code divides it among the atoms, and another division would give other shares.", "zero_of_the_shifts": "The blank only adds HfO₂ to HfO₂, which should shift nothing, yet its vacuum step lies 0.26 ± 0.05 V from that of the stack with no layer, for an unknown cause. So the zero of these shifts is unsure by about that much, and those from the blank were mostly more negative than the measured ones.", "threshold_shift_of_all_cells_V": {"mean": -0.287, "standard_error": 0.081, "cells": 128, "mean_from_the_stack_with_no_layer": -0.023}, "r2SCAN": {"vacuum_step_hafnia_less_silica_eV": -2.125, "slab_gap_eV": 3.874, "highest_filled_state_shares": {"O": 0.95, "Si": 0.02, "Hf": 0.02, "Sc": 0.01, "Y": 0.01}, "lowest_empty_state_shares": {"O": 0.39, "Si": 0.0, "Hf": 0.61, "Sc": 0.0, "Y": 0.0}, "threshold_shift_V": 0.787, "largest_force_left_eV_per_angstrom": 0.076, "dopants": {"Sc": {"effective_coordination_number": 4.69, "oxygen_bond_angstrom": 2.056, "share_of_its_oxygens_on_Si": 0.56, "share_of_its_oxygens_on_Hf": 0.38}, "Y": {"effective_coordination_number": 5.58, "oxygen_bond_angstrom": 2.287, "share_of_its_oxygens_on_Si": 0.53, "share_of_its_oxygens_on_Hf": 0.42}}, "Si_O_Si_bridges": 41, "oxygens_on_one_Si": 14, "O_O_bonds": 0}, "structure_from_the_learned_potentials": {"cell_angstrom": [10.5, 10.5, 29.0], "elements": "O Si O O O O Si O O O Si O O O Si O O Si O Si O Si O O O Si O Si Si O Si Si O O O O Si O O O O O Si O O O O O Si Si Si Si O O O O O O O O Si O O Si Si Si O O Si O Si O Hf O O O Hf Hf Hf O O O Hf Hf O O O Hf Hf O O Hf O O O O Hf O O Hf Hf Hf O O O O O O Hf O Hf O O O O O Hf O Hf Hf O Hf O Hf O O O O O O Hf O Hf O O O O O Hf Hf O O O O Sc Sc O O O O O O O O O O Y Y O O Sc Y Y Sc", "tags": "10101111011001011011101010001011110111000010000100101010010000010110110022222221112212211212111112211222112221112121212121212121221122121211121111111111111111111111", "positions_angstrom": [[4.806, 3.547, 11.817], [9.276, 6.598, 8.988], [1.232, 10.187, 10.265], [2.996, 5.014, 5.271], [7.071, 2.232, 11.192], [9.74, 8.709, 11.064], [9.988, 0.839, 13.78], [5.108, 8.061, 12.056], [1.563, 6.036, 7.002], [8.736, 6.367, 10.491], [1.622, 2.807, 12.994], [9.256, 2.443, 7.556], [2.486, 1.594, 8.996], [9.22, 0.691, 10.57], [8.118, 1.306, 7.445], [1.4, 2.605, 11.362], [5.38, 2.674, 15.984], [5.619, 5.34, 8.542], [3.556, 5.895, 11.883], [2.794, 9.753, 10.536], [2.659, 8.262, 11.234], [3.418, 9.474, 7.526], [2.975, 4.083, 9.992], [8.483, 7.932, 8.47], [6.012, 9.826, 13.67], [4.455, 5.193, 5.974], [5.246, 6.572, 5.612], [1.819, 4.564, 6.339], [6.403, 9.031, 12.319], [4.248, 5.209, 7.632], [3.608, 7.466, 12.286], [1.832, 2.928, 9.802], [10.313, 0.288, 15.314], [1.734, 5.038, 16.224], [0.328, 7.123, 8.935], [7.6, 7.853, 12.446], [10.375, 10.187, 11.121], [2.897, 2.066, 13.673], [0.644, 3.569, 8.843], [4.739, 2.2, 7.689], [10.146, 8.079, 6.561], [4.772, 8.794, 6.95], [9.011, 7.46, 11.675], [6.522, 4.073, 8.023], [7.016, 1.912, 6.411], [3.622, 9.763, 9.128], [6.17, 6.789, 8.07], [6.85, 10.048, 11.084], [5.922, 2.996, 6.932], [5.887, 7.631, 6.697], [7.591, 0.899, 10.449], [8.675, 8.676, 7.044], [0.281, 10.466, 12.668], [8.685, 10.321, 7.093], [3.573, 0.162, 11.602], [0.257, 4.085, 6.236], [2.465, 3.141, 6.86], [3.925, 0.801, 17.716], [2.119, 8.528, 7.379], [7.323, 1.287, 8.86], [10.026, 3.853, 7.689], [3.101, 0.407, 6.792], [5.366, 3.873, 5.672], [2.828, 0.57, 16.486], [0.922, 7.451, 7.441], [6.272, 3.036, 12.35], [7.14, 4.252, 12.942], [9.201, 5.213, 8.09], [4.117, 4.708, 10.956], [5.324, 5.358, 10.093], [3.167, 1.871, 7.54], [7.318, 8.254, 6.207], [9.634, 2.353, 22.199], [8.279, 9.357, 23.659], [3.029, 5.853, 23.669], [8.279, 5.852, 23.661], [9.647, 5.852, 22.192], [6.978, 4.1, 23.298], [9.647, 9.354, 22.19], [7.155, 2.136, 19.525], [0.326, 7.675, 18.69], [3.693, 10.413, 15.259], [1.732, 7.602, 23.299], [6.984, 7.603, 23.29], [3.974, 3.86, 17.812], [8.221, 0.617, 21.709], [5.829, 2.355, 23.727], [8.446, 3.837, 19.493], [5.668, 2.554, 17.946], [2.971, 4.095, 21.718], [1.835, 1.938, 19.386], [1.724, 0.605, 23.306], [7.03, 4.112, 18.046], [4.066, 9.185, 20.084], [4.28, 5.944, 20.028], [8.537, 8.962, 17.82], [5.268, 7.875, 18.951], [0.577, 2.353, 23.729], [5.5, 4.101, 21.914], [0.461, 5.8, 17.573], [3.209, 4.292, 19.547], [4.395, 5.853, 22.197], [0.251, 4.1, 21.916], [5.839, 5.858, 23.719], [6.981, 6.91, 18.744], [1.688, 9.759, 19.723], [2.983, 7.605, 21.715], [5.499, 0.607, 21.914], [4.383, 2.354, 22.206], [9.295, 5.72, 20.058], [3.35, 0.622, 19.621], [7.013, 5.955, 15.454], [5.84, 9.352, 23.72], [8.521, 2.547, 15.901], [5.51, 7.605, 21.903], [6.736, 0.78, 17.39], [6.978, 0.606, 23.298], [4.368, 2.393, 20.008], [4.394, 9.355, 22.198], [10.217, 9.123, 16.547], [3.02, 2.356, 23.687], [2.144, 7.752, 19.679], [8.222, 4.094, 21.71], [7.742, 0.246, 19.026], [0.588, 5.857, 23.723], [9.431, 9.554, 20.112], [3.028, 9.356, 23.671], [9.863, 0.674, 17.901], [0.251, 0.607, 21.915], [2.97, 0.617, 21.72], [7.423, 7.551, 16.584], [3.278, 7.614, 18.121], [1.726, 4.1, 23.305], [8.271, 2.355, 23.678], [8.985, 6.386, 17.38], [0.262, 7.604, 21.906], [9.663, 2.333, 20.132], [8.234, 7.605, 21.705], [0.299, 0.714, 19.651], [8.772, 7.606, 19.427], [6.559, 9.34, 19.599], [0.587, 9.35, 23.722], [1.85, 9.821, 16.858], [9.511, 5.097, 14.937], [8.242, 4.486, 16.403], [8.057, 5.767, 13.737], [8.734, 8.443, 15.375], [1.91, 4.308, 13.53], [1.671, 5.554, 19.242], [5.77, 1.961, 13.452], [0.879, 7.492, 16.059], [9.854, 3.942, 17.824], [8.435, 0.877, 13.559], [9.777, 6.642, 12.824], [5.484, 8.198, 16.934], [0.253, 2.304, 13.779], [3.281, 8.25, 15.956], [0.874, 6.05, 14.259], [2.011, 1.961, 16.302], [3.035, 7.495, 13.84], [10.308, 2.121, 16.486], [3.31, 3.572, 15.536], [6.953, 1.107, 15.111], [4.252, 0.622, 13.33]]}, "structure_after_r2SCAN": {"cell_angstrom": [10.5, 10.5, 29.0], "elements": "O Si O O O O Si O O O Si O O O Si O O Si O Si O Si O O O Si O Si Si O Si Si O O O O Si O O O O O Si O O O O O Si Si Si Si O O O O O O O O Si O O Si Si Si O O Si O Si O Hf O O O Hf Hf Hf O O O Hf Hf O O O Hf Hf O O Hf O O O O Hf O O Hf Hf Hf O O O O O O Hf O Hf O O O O O Hf O Hf Hf O Hf O Hf O O O O O O Hf O Hf O O O O O Hf Hf O O O O Sc Sc O O O O O O O O O O Y Y O O Sc Y Y Sc", "tags": "10101111011001011011101010001011110111000010000100101010010000010110110022222221112212211212111112211222112221112121212121212121221122121211121111111111111111111111", "positions_angstrom": [[4.773, 3.6, 11.841], [9.276, 6.598, 8.988], [1.16, 10.178, 10.154], [2.996, 5.014, 5.271], [7.028, 2.278, 11.134], [9.634, 8.741, 10.943], [9.917, 0.796, 13.663], [5.024, 8.096, 11.943], [1.563, 6.036, 7.002], [8.695, 6.36, 10.473], [1.547, 2.782, 12.917], [9.256, 2.443, 7.556], [2.486, 1.594, 8.996], [9.19, 0.74, 10.555], [8.118, 1.306, 7.445], [1.336, 2.552, 11.304], [5.33, 2.635, 15.854], [5.619, 5.34, 8.542], [3.491, 5.919, 11.819], [2.715, 9.758, 10.476], [2.564, 8.263, 11.15], [3.418, 9.474, 7.526], [2.961, 4.068, 9.983], [8.483, 7.932, 8.47], [5.916, 9.8, 13.618], [4.455, 5.193, 5.974], [5.246, 6.572, 5.612], [1.819, 4.564, 6.339], [6.323, 9.047, 12.248], [4.248, 5.209, 7.632], [3.535, 7.491, 12.191], [1.822, 2.917, 9.78], [10.205, 0.259, 15.198], [1.744, 5.09, 16.068], [0.328, 7.123, 8.935], [7.515, 7.869, 12.366], [10.321, 10.188, 11.037], [2.839, 2.082, 13.605], [0.644, 3.569, 8.843], [4.739, 2.2, 7.689], [10.146, 8.079, 6.561], [4.772, 8.794, 6.95], [8.933, 7.506, 11.612], [6.522, 4.073, 8.023], [7.016, 1.912, 6.411], [3.622, 9.763, 9.128], [6.17, 6.789, 8.07], [6.789, 10.087, 11.049], [5.922, 2.996, 6.932], [5.887, 7.631, 6.697], [7.561, 0.929, 10.442], [8.675, 8.676, 7.044], [0.248, 10.404, 12.592], [8.685, 10.321, 7.093], [3.452, 0.169, 11.561], [0.257, 4.085, 6.236], [2.465, 3.141, 6.86], [3.813, 0.772, 17.555], [2.119, 8.528, 7.379], [7.323, 1.287, 8.86], [10.026, 3.853, 7.689], [3.101, 0.407, 6.792], [5.366, 3.873, 5.672], [2.676, 0.563, 16.365], [0.922, 7.451, 7.441], [6.234, 3.036, 12.319], [7.135, 4.214, 12.935], [9.201, 5.213, 8.09], [4.088, 4.721, 10.935], [5.312, 5.361, 10.09], [3.167, 1.871, 7.54], [7.318, 8.254, 6.207], [9.523, 2.276, 22.029], [8.168, 9.28, 23.49], [2.917, 5.776, 23.5], [8.168, 5.776, 23.491], [9.536, 5.775, 22.023], [6.866, 4.024, 23.129], [9.535, 9.277, 22.021], [7.059, 2.077, 19.366], [0.206, 7.619, 18.524], [3.495, 10.376, 15.13], [1.621, 7.526, 23.13], [6.873, 7.527, 23.121], [3.901, 3.807, 17.675], [8.109, 0.54, 21.539], [5.718, 2.278, 23.558], [8.376, 3.77, 19.317], [5.591, 2.499, 17.803], [2.859, 4.019, 21.548], [1.711, 1.845, 19.186], [1.613, 0.528, 23.137], [6.967, 4.055, 17.885], [3.96, 9.122, 19.917], [4.163, 5.862, 19.863], [8.4, 8.908, 17.685], [5.136, 7.785, 18.794], [0.465, 2.276, 23.559], [5.388, 4.024, 21.745], [0.37, 5.784, 17.359], [3.078, 4.22, 19.375], [4.283, 5.776, 22.027], [0.14, 4.024, 21.746], [5.728, 5.781, 23.549], [6.854, 6.836, 18.583], [1.568, 9.68, 19.625], [2.872, 7.528, 21.545], [5.387, 0.53, 21.745], [4.271, 2.278, 22.036], [9.185, 5.641, 19.899], [3.228, 0.547, 19.451], [6.955, 5.913, 15.304], [5.729, 9.275, 23.551], [8.445, 2.516, 15.735], [5.398, 7.528, 21.733], [6.628, 0.707, 17.25], [6.866, 0.529, 23.128], [4.241, 2.309, 19.857], [4.283, 9.278, 22.029], [10.074, 9.107, 16.422], [2.909, 2.279, 23.518], [2.006, 7.683, 19.535], [8.11, 4.017, 21.541], [7.617, 0.162, 18.888], [0.476, 5.78, 23.554], [9.32, 9.481, 19.947], [2.917, 9.279, 23.501], [9.726, 0.619, 17.734], [0.139, 0.531, 21.746], [2.858, 0.54, 21.55], [7.299, 7.515, 16.44], [3.127, 7.573, 17.978], [1.615, 4.023, 23.136], [8.16, 2.278, 23.508], [8.872, 6.362, 17.24], [0.15, 7.527, 21.736], [9.575, 2.26, 19.964], [8.123, 7.528, 21.536], [0.18, 0.624, 19.468], [8.65, 7.523, 19.258], [6.446, 9.246, 19.454], [0.475, 9.274, 23.552], [1.69, 9.842, 16.798], [9.514, 5.122, 14.865], [8.15, 4.442, 16.236], [8.06, 5.764, 13.636], [8.582, 8.452, 15.242], [1.806, 4.295, 13.406], [1.562, 5.486, 19.04], [5.714, 1.916, 13.362], [0.771, 7.508, 15.905], [9.785, 3.902, 17.635], [8.372, 0.823, 13.397], [9.736, 6.736, 12.765], [5.345, 8.124, 16.79], [0.181, 2.261, 13.694], [3.126, 8.241, 15.851], [0.869, 6.086, 14.101], [1.901, 1.972, 16.171], [2.949, 7.513, 13.734], [10.225, 2.114, 16.349], [3.262, 3.566, 15.409], [6.909, 1.048, 14.986], [4.161, 0.607, 13.269]]}, "run_times": ["melt and quench of 2 cells with the learned potential PET-MAD, 64 runs (164 atoms): 2,066 to 5,312 s each on 4 vCPUs (AMD EPYC, Intel Xeon).", "r²SCAN relaxation, 128 runs (164 atoms): 88 to 698 s each on 16 vCPUs (AMD EPYC, Intel Xeon).", "HSE06 single point, 4 runs (164 atoms): 453 to 908 s each on 16 vCPUs (AMD EPYC, Intel Xeon)."]}